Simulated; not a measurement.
{"reaction": "NbF5(PH3) → NbF5 + PH3", "what": "Loss of PH3 from pentafluoro(phosphine)niobium as a neutral molecule, in the gas", "ligands": {"PH3": "phosphine"}, "about": "Each species is calculated as one uncharged molecule in vacuum, in its lowest form found, whatever its form in a real solid, liquid or vapour. Molecules are chosen to fill series, and some have never been made.", "series": ["Loss of L from NbF5L as a neutral molecule, in the gas"], "method": {"program": "The DFT code, in Gaussian basis sets, with all electrons and scalar relativity (X2C).", "structures": "Shapes, conformers and spins were searched with the learned potential OrbMol-v2. The lowest few of each spin were then relaxed in PBE0-D3(BJ), which also gave the harmonic vibrations. That used x2c-TZVPPall on C and H, and the energies' basis on other atoms.", "energies": "Single points on those structures, each with a search for lower electronic states, in x2c-TZVPPall (quadruple zeta from K on) with added diffuse functions, and with no counterpoise correction. Open shells are unrestricted, and so is a singlet where that lowers it. Each species has the spin that is lowest in ωB97M-V, which is the main method. ωB97M(2) is a double hybrid.", "CCSD(T)": "On restricted Hartree–Fock orbitals, in x2c-TZVPPall, plus MP2's change on going to x2c-QZVPPall with added diffuse functions. Hf to Hg instead have cc-pwCVTZ-PP and cc-pwCVQZ-PP, with core potentials. The valence is correlated, with any shells just under it, and the rest is frozen. It isn't extrapolated to a complete basis.", "thermal_terms": "An ideal gas at 1 bar, of rigid rotors with PBE0-D3(BJ)'s unscaled harmonic vibrations. The entropy of modes under about 100 cm⁻¹ is damped by Grimme's formula. Only one conformer counts, so entropies and free energies of floppy molecules are rough. All the methods share these terms, and the spin–orbit shift.", "charges_and_bond_orders": "Intrinsic charges and spin populations come from the DFT code's own form of intrinsic atomic orbitals, and bond orders are Wiberg–Mayer indices in similar orbitals.", "spin_orbit_coupling": "Its shift is that of self-consistent two-component PBE0, in a triple-zeta basis with spin–orbit core potentials on heavy atoms. A light degenerate radical has its first-order lowering instead, and a free F, Cl or Br atom has its hydride's shift plus that lowering (an atom's from the DFT code's built-in PBE atom)."}, "check_against_measurements": "This reaction counts as unchecked, as the check had too few cases like it. On 25 measured binding enthalpies of neutral ligands (mostly CO on transition metals, and amines and ethers on group 13), ωB97M-V is off by a mean of 13 kJ/mol (12%), and misses the marks that were set beforehand.", "check_of_the_search": "Of 139 random reactions that were searched again, with 2.5 times the effort and other random starts, 0 of 263 species and 2 of 32 saddles came out over 4 kJ/mol lower. The largest fall in a barrier was 41 kJ/mol (13%). The reaction enthalpies moved by a mean of 0.1 kJ/mol (0.04%). That leaves out 1 whose repeat hadn't ended.", "products_less_reactants": {"enthalpy_at_298_K_kJ_per_mol": {"ωB97M-V": 46.3, "PBE0-D3(BJ)": 48.4, "r²SCAN-D4": 47.0, "ωB97M(2)": 50.8, "CCSD(T)": 50.9}, "agreement": "The 5 values agree on its sign. They span 5 kJ/mol, or 10% of ωB97M-V's.", "its_parts_kJ_per_mol": {"ωB97M-V electronic energy": 53.0, "spin–orbit shift": 0.0, "PBE0-D3(BJ) zero-point energy": -6.8, "heating to 298 K": 0.2}, "PBE0-D3(BJ)_entropy_at_298_K_J_per_mol_K": 132, "ωB97M-V_Gibbs_energy_at_1_bar_kJ_per_mol": {"298 K": 7, "500 K": -21, "700 K": -47}, "D3(BJ)_dispersion's_part_of_PBE0's_value_kJ_per_mol": 9.7}, "the_broken_bond_in_PBE0-D3(BJ)": {"ligand": "PH3", "distances_Å": {"Nb–P": 2.816}, "bond_order": 0.36, "relaxed_force_constant_N_per_m": 54, "ligand's_intrinsic_charge_e": 0.22, "ligand's_Bader_charge_e": 0.16, "electronic_energy_to_part_the_unrelaxed_fragments_kJ_per_mol": 87, "their_relaxation_afterwards_kJ_per_mol": {"the rest": -26, "the ligand": -6}}, "ceilings_on_the_rate": {"method": "A rough ceiling, as no path was searched: the equilibrium constant, times the rate at which the two products would rejoin if every collision of hard spheres 5 Å across did so, and at most kT/h. A barrier to rejoining, a change of spin or the need to line up makes the real rate lower, perhaps by powers of ten. It's the forward rate alone, in the high-pressure limit, so a small molecule at a reactor's pressure can be far slower, and a surface far faster. The rates aren't checked against measurements, and an error of 10 kJ/mol changes one 8-fold at 300 °C. The methods share their entropies, whose error can be tenfold too, and isn't in the spread.", "200 °C": {"log10_of_the_rate_per_s": {"ωB97M-V": 11.7, "PBE0-D3(BJ)": 11.5, "r²SCAN-D4": 11.7, "ωB97M(2)": 11.2, "CCSD(T)": 11.2}, "spread_across_methods_in_powers_of_ten": 0.5, "in_ωB97M-V": {"set_by": "the products' parting", "ΔH_kJ_per_mol": 44, "log10_of_the_prefactor_of_exp(−ΔH/RT)_per_s": 16.6}}, "300 °C": {"log10_of_the_rate_per_s": {"ωB97M-V": 12.6, "PBE0-D3(BJ)": 12.4, "r²SCAN-D4": 12.5, "ωB97M(2)": 12.2, "CCSD(T)": 12.2}, "spread_across_methods_in_powers_of_ten": 0.4, "in_ωB97M-V": {"set_by": "the products' parting", "ΔH_kJ_per_mol": 42, "log10_of_the_prefactor_of_exp(−ΔH/RT)_per_s": 16.4}}, "400 °C": {"log10_of_the_rate_per_s": {"ωB97M-V": 13.1, "PBE0-D3(BJ)": 13.0, "r²SCAN-D4": 13.1, "ωB97M(2)": 12.8, "CCSD(T)": 12.8}, "spread_across_methods_in_powers_of_ten": 0.3, "at the cap that kT/h sets": ["ωB97M-V"]}}, "species": [{"species": "NbF5(PH3)", "name": "pentafluoro(phosphine)niobium", "formula": "H3F5NbP", "spin": "singlet", "starts_relaxed": {"by the learned potential": 32, "by DFT, until clearly higher": 1}, "in_PBE0-D3(BJ)": {"bonds_to_the_centre": [{"ligand": "F", "count": 4, "distances_Å": {"Nb–F": 1.868}, "bond_order": 0.79, "relaxed_force_constant_N_per_m": 397, "ligand's_intrinsic_charge_e": -0.47}, {"ligand": "F", "count": 1, "distances_Å": {"Nb–F": 1.836}, "bond_order": 0.85, "relaxed_force_constant_N_per_m": 462, "ligand's_intrinsic_charge_e": -0.43}, {"ligand": "PH3", "count": 1, "distances_Å": {"Nb–P": 2.816}, "bond_order": 0.36, "relaxed_force_constant_N_per_m": 54, "ligand's_intrinsic_charge_e": 0.22}], "angles_degrees": {"F–Nb–F": [88, 100, 101, 159], "F–Nb–P": [78, 80, 81, 179]}, "centre's_charge_e": {"intrinsic": 2.1, "Bader": 3.08}, "dipole_moment_D": 3.92, "highest_filled_level_eV": -9.43, "orbital_gap_eV": 6.8, "zero_point_energy_kJ_per_mol": 99.5, "entropy_at_298_K_J_per_mol_K": 423, "strongest_harmonic_infrared_bands_[cm⁻¹,km/mol]": [[224, 44], [242, 73], [681, 593], [713, 296], [983, 42]], "atoms_Å": "Nb 0.000 0.000 0.000; F 1.622 -0.709 -0.594; F -0.720 -1.718 -0.118; F -1.743 0.666 -0.070; F 0.323 0.107 1.805; F 0.599 1.682 -0.552; P -0.475 -0.114 -2.774; H -1.346 0.840 -3.334; H -1.030 -1.278 -3.338; H 0.622 0.051 -3.639"}}, {"species": "NbF5", "name": "niobium pentafluoride", "formula": "F5Nb", "spin": "singlet", "starts_relaxed": {"by the learned potential": 16, "by DFT, until clearly higher": 3}, "in_PBE0-D3(BJ)": {"bonds_to_the_centre": [{"ligand": "F", "count": 2, "distances_Å": {"Nb–F": 1.863}, "bond_order": 0.81, "relaxed_force_constant_N_per_m": 434, "ligand's_intrinsic_charge_e": -0.47}, {"ligand": "F", "count": 3, "distances_Å": {"Nb–F": 1.83}, "bond_order": 0.88, "relaxed_force_constant_N_per_m": 471, "ligand's_intrinsic_charge_e": -0.42}], "angles_degrees": {"F–Nb–F": [90, 120, 180]}, "centre's_charge_e": {"intrinsic": 2.21, "Bader": 3.12}, "dipole_moment_D": 0.01, "highest_filled_level_eV": -12.27, "orbital_gap_eV": 8.92, "zero_point_energy_kJ_per_mol": 29.9, "entropy_at_298_K_J_per_mol_K": 344, "strongest_harmonic_infrared_bands_[cm⁻¹,km/mol]": [[220, 48], [253, 23], [704, 383], [741, 467]], "atoms_Å": "Nb 0.000 0.000 0.000; F -0.650 0.677 1.609; F 0.649 -0.676 -1.610; F -0.356 -1.701 0.572; F 1.631 0.759 0.338; F -1.276 0.943 -0.912"}}, {"species": "PH3", "name": "phosphine", "formula": "H3P", "smiles": "P", "spin": "singlet"}], "run_times": ["search over shapes, conformers and spins, with the learned potential OrbMol-v2, 3 runs (4 to 10 atoms): 8 to 43 s each on 4 vCPUs (AMD EPYC).", "PBE0-D3(BJ) relaxations and vibrations, in the DFT code, 3 runs (4 to 10 atoms): 8 to 412 s each on 4 vCPUs (AMD EPYC).", "single points in four functionals, with PBE0's charges and bond orders, in the DFT code, 3 runs (4 to 10 atoms): 8 to 164 s each on 4 vCPUs (AMD EPYC).", "PBE0 single points without and with spin–orbit coupling, in the DFT code, 3 runs (4 to 10 atoms): 3 to 17 s each on 4 vCPUs (AMD EPYC).", "CCSD(T) in a triple-zeta basis, and MP2 in a quadruple-zeta one, in the DFT code (10 atoms): 157 s on 16 vCPUs (AMD EPYC).", "CCSD(T) in a triple-zeta basis, and MP2 in a quadruple-zeta one, in the DFT code (6 atoms): 43 s on 8 vCPUs (AMD EPYC).", "CCSD(T) in a triple-zeta basis, and MP2 in a quadruple-zeta one, in the DFT code (4 atoms): 4 s on 4 vCPUs (AMD EPYC).", "PBE0-D3(BJ) single points of the two unrelaxed fragments, in the DFT code (6 atoms): 12 s on 4 vCPUs (AMD EPYC)."]}